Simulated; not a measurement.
{"formula": "Sc2Cu2In", "space_group": "P4_2/mnm", "property": "optical response and colour of a metal", "method": {"name": "r²SCAN", "program": "dft", "known_error": "In our tests on 21 metals, its reflectance near 633 nm missed the measured one by 4 percentage points in the median, but by 19 to 28 in copper, TiN and AuAl₂, and in an earlier test by 38 in VN."}, "notes": ["The spectrum is that of independent particles, without local fields or spin–orbit coupling. The free electrons' damping isn't calculated, but taken as 0.1 eV. The transitions between bands are smeared by 0.1 eV, and their lifetimes, which would smooth peaks and dips, are left out.", "A reflectance is a flat surface's at normal incidence, and the colour is that of its mirror reflection in daylight. They and ε are means over polarisations. The film is free-standing and has that mean ε, and the sunlight is AM1.5G. The sphere is far smaller than the wavelength, and a value for a range is a mean over photon energy.", "r²SCAN puts the filled d bands of Cu too high, so any transitions from them begin too low, in a true metal by some tenths of an eV.", "The lowest plasmon is taken as the first energy at which ε₁ rises through zero with an ε₂ under 2, or under 5 if that zero is sharp. The strongest peak of energy loss can lie far higher. Over 8 eV ε₁ often grazes zero, so the plasmon can be many eV wide, and another zero could have counted. Its energy hasn't been tested against measurement."], "structure": {"cell": {"a": 7.215, "c": 6.848}, "sites": [["Sc", "4f", 0.1572, 0.1572, 0], ["Sc", "4g", 0.3178, 0.6822, 0], ["Cu", "8j", 0.3773, 0.3773, 0.2187], ["In", "4d", 0, 0.5, 0.25]], "relaxed_in": "r²SCAN", "starting_structure": "a calculated one from the Open Quantum Materials Database"}, "values": {"unscreened_plasma_energy_of_free_electrons_eV": 3.18, "least_unscreened_plasma_energy_over_polarisations_eV": 2.58, "polarisation_of_plasmon_and_onset": "along c", "lowest_plasmon_eV": 13.16, "interband_onset_eV": null, "reflectance_percent": {"450 nm": 52, "550 nm": 52, "633 nm": 53, "650 nm": 54}, "permittivity_at_633_nm": {"ε1": -2.2, "ε2": 18}, "interband_ε2": {"0.5 eV": 54, "0.75 eV": 52, "1 eV": 33, "1.25 eV": 25, "1.5 eV": 18, "2 eV": 17, "3 eV": 9.7, "5 eV": 8.2}, "plasmonic_quality_−ε1/ε2_at_633_nm": 0.13, "colour_CIELAB": {"L*": 77, "a*": -1, "b*": 0, "C*": 1}, "sunlight_absorbed_by_an_opaque_piece_percent": 42, "daylight_through_a_10_nm_film_percent": 26, "width_of_hyperbolic_range_eV": 0.0, "absorption_of_a_small_sphere_in_water_um2_per_um3": {"400 to 700 nm": 19, "700 to 1350 nm": 5.9}, "mean_interband_ε2_from_800_to_2500_nm": 36}, "ground_state": {"method": "r²SCAN", "program": "dft", "energy_above_hull_meV_per_atom": 0, "magnetic_order": "none"}, "notes_on_the_results": {"notes": ["The free electrons' plasma energy is 3.18 eV (2.6 across c and 4.1 along c). The plasmon is given for light polarised along c, where the crystal conducts best. That polarisation's ε₁ first rises through zero at 2.02 eV, but with an ε₂ of 8.8 that is too damped to count as a plasmon. The lowest zero that is sharp, or has little loss, is the plasmon at 13.16 eV.", "For light polarised along c, the ε₂ of the transitions between bands is already over 1 at 0.3 eV, the lowest energy that is looked at, so no onset is given. A clear window, in which it stays under 1 just above the plasmon, is looked for only where the plasmon lies under 5 eV.", "At 633 nm, by axis, ε is −2.6 + 22i across c and −1.3 + 8.7i along c. Depending on the polarisation, it reflects 57% across c and 43% along c, a contrast of 14 points.", "The absorption of a small sphere of it in water has no strong, clear peak between 0.5 and 5 eV, but rises to 65 μm² per μm³ by 5 eV. The sphere's plasmon needs ε₁ near −3.5 and a small ε₂.", "From 2.03 eV to 2.76 eV, ε₁ is negative for one polarisation and positive for another, and that is the widest of several such stretches. But to count as hyperbolic it has to be larger in size than ε₂ in both, and no such range is 0.05 eV wide. Within that stretch it comes nearest at 2.56 eV, where ε is −5.2 + 15i across c and 1.8 + 12i along c."]}, "run_times": {"this_property": ["r²SCAN single point with independent-particle optics (20 atoms, 180 k-points, 45-point k-mesh for the optics, 293 bands, k·p interpolation between the k-points): 3.9 min on 4 vCPUs (Intel Xeon)."]}}